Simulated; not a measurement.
{"formula": "CuMnAm2O6", "space_group": "P2_1/c", "property": "orbital make-up of the electronic states", "method": {"name": "r²SCAN+U (U = 3 eV on Cu and 1.7 eV on Mn), with Löwdin's projections of the states", "program": "our DFT code", "known_error": "In our tests on eleven compounds of Cr to Ni, VASP's U, which acts on other orbitals than our DFT code's, gave the d states 1 to 9 points more of the valence edge, in one made the lowest empty state another band's, and moved the d states' centre up by up to 0.4 eV and the anion's p down by up to 0.6 in the five where those were compared, while another choice of orbitals often changes a share by 10 to 60% of itself."}, "notes": ["Our DFT code projects the states on free atoms' orbitals, made orthogonal by Löwdin's method, and our own script averages over energy, so counts and shares are approximate.", "A shell's centre is the mean energy of the middle 80% of its filled states, over all its element's atoms, and its marks are the means around their 10% and 90% points. Its count includes its share of the bonds, so a formally empty shell has one too.", "What a shell has below the lowest energy that is counted, as in the 2s bands of N, O and F, is left out, so its count can be short.", "Energies are from the Fermi level, and states are counted down to −12 eV. A shell may have gaps between its marks, so its centre is a mean and needn't be a level. Weight in a distant band can pull a mark far out, and the centre too.", "The U lowers the filled states of the shell that it acts on and raises the empty ones, so these figures depend on its size.", "In reality the 5f states of Am are much changed by spin–orbit coupling and by correlation, which are left out, so their figures are only a rough guide.", "Densities of states are of both spins, and are converged to about 5%, except beside narrow peaks and in dips. Those at the Fermi level are averaged over about 0.1 eV, so beside a steep edge they take in its tail.", "The rest of the states lies in shells that aren't named, such as most elements' outer s, or in no orbital, as between the atoms. Most metals' empty p shells aren't projected on, so their neighbours' counts and shares take in part of that weight.", "The d shell of Am is wide enough to take in part of the neighbours' states, so its weight in the filled states and at the Fermi level can be too high.", "The remaining notes are on the crystal's structure and ground state.", "Nearly all the compounds of Am from which the hull is built are copies of like elements' compounds, so a missing competing phase is likelier than usual.", "A partly filled 5f shell has several states in r²SCAN, and a calculation can end in one that is up to 0.1 eV per atom above the lowest, with another gap and another ranking of the magnetic orders. In our tests against measurement, r²SCAN bound trivalent americium too weakly, by about 0.8 eV for each Am atom, and tetravalent by 0.4. So it can make americium divalent where it really isn't.", "The ground state's moments on americium are the spins alone, without the orbital moments that spin–orbit coupling brings. In trivalent americium, the usual kind, the orbital moment cancels the spin, so americium may really have no moment.", "r²SCAN puts the filled 5f levels of americium too high and the empty ones too low, which can close a gap, and then makes its magnetic order unreliable.", "r²SCAN+U can choose the wrong magnetic order, or give one to a crystal that really has none."], "caution": "The crystal's structure or ground state is in some doubt; see the notes after the results.", "values": {"filled_shells": {"Cu 3d": {"electrons_per_atom": 9.3, "centre_eV": -4.09, "lower_mark_eV": -6.1, "upper_mark_eV": -2.0}, "Mn 3d": {"electrons_per_atom": 4.8, "centre_eV": -5.05, "lower_mark_eV": -6.8, "upper_mark_eV": -2.3}, "Am 6d": {"electrons_per_atom": 1.2, "centre_eV": -4.69, "lower_mark_eV": -6.6, "upper_mark_eV": -2.3}, "Am 5f": {"electrons_per_atom": 6.2, "centre_eV": -0.96, "lower_mark_eV": -2.8, "upper_mark_eV": -0.3}, "O 2p": {"electrons_per_atom": 4.9, "centre_eV": -4.09, "lower_mark_eV": -6.4, "upper_mark_eV": -2.1}}, "states_at_the_fermi_level_per_eV_per_atom": 0.24, "mean_states_per_eV_per_atom_in_ranges_from_the_fermi_level": {"−1.5 to 0 eV": 0.81, "−0.3 to 0 eV": 0.66, "0 to 0.3 eV": 0.25, "0 to 1.5 eV": 0.27}, "shares_at_the_fermi_level_percent": {"Am 5f": 55, "O 2p": 20, "Cu 3d": 13, "Mn 3d": 7, "Am 6d": 1, "the rest": 3}, "states_at_the_fermi_level_per_eV_per_atom_of_its_element": {"Cu 3d": 0.32, "Mn 3d": 0.16, "Am 6d": 0.014, "Am 5f": 0.66, "O 2p": 0.08}}, "structure": {"cell": {"a": 5.43, "b": 5.696, "c": 9.266, "beta": 125.99}, "sites": [["Cu", "2a", 0, 0, 0], ["Mn", "2d", 0.5, 0, 0.5], ["Am", "4e", 0.2468, 0.0544, 0.751], ["O", "4e", 0.1624, 0.1659, 0.4603], ["O", "4e", 0.2909, 0.7013, 0.4624], ["O", "4e", 0.3348, 0.0265, 0.2521]], "relaxed_in": "r²SCAN+U (U = 3 eV on Cu and 1.7 eV on Mn)", "starting_structure": "a guess, made by putting other elements into another crystal's structure, with its cell estimated from like compounds, by learned potentials and a fit to DFT's volumes"}, "ground_state": {"method": "r²SCAN+U", "program": "our DFT code", "energy_above_hull_meV_per_atom": 99, "magnetic_order": "ferrimagnetic"}, "notes_on_the_results": {"notes": ["Within 1.5 eV of the Fermi level the density of states, per eV and atom and averaged over about 0.1 eV, is highest (1.08) at −0.55 eV. It stays above half of that from −0.93 to −0.12 eV. Within 1.5 eV of the Fermi level it is lowest (0.088) at +1.35 eV.", "The remaining notes are on the crystal's structure and ground state.", "The electrons with a U may settle in several states, and this is the lowest that a search found in this cell.", "The crystal comes out as a metal with its U, which suits insulators: a U favours moments, and an order of charges or orbitals that would open a gap can be missed.", "Spin–orbit coupling takes the ground state's density of states at the Fermi level from 0.24 to 0.55 per eV per atom. So large a change may come from a sharp peak, and is then unreliable."]}, "run_times": {"this_property": ["Our DFT code, r²SCAN+U single point with density of states (20 atoms, 210 k-points, 1,296-point k-mesh for the density of states, spin-polarised): 9.2 min on 16 vCPUs (Intel Xeon)."]}}